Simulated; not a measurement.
{"what": "One He atom of 15 eV hits bare W(100), along the normal, as an ion from a plasma would", "aimed_at": "point 3 of an evenly scattered sequence", "series": "Other records change one of the energy, the projectile, the angle, the aim and the surface.", "method": "Born–Oppenheimer dynamics on r²SCAN forces from plane-wave PAW DFT in VASP, at a cutoff of 400 eV, with the PAW files W_sv_GW and He_GW, one k-point off Γ, Gaussian smearing of 0.2 eV and no dipole correction. Our script moved the atoms by velocity Verlet, with a varying time step. The slab was relaxed in r²SCAN, to forces of 0.04 eV/Å, and starts at rest, with no thermal or zero-point motion. The He arrives as a neutral atom with 15 eV far from the surface, and stands for an ion that has been neutralised on its way in. The atoms at the slab's back are on weak springs, with friction and a mass of at least 16 daltons, so that they take up the shock as a deep solid would. Atoms over 3.6 Å to the side of the first contact have a weaker friction, which takes up what would have spread sideways, unless the projectile has touched them or they're off their sites. Spin-polarised states are tried as atoms come loose, but only for H and for those with two or more unpaired electrons when free, and not always for fast ones, which can be taken out from 1 Å beyond a bond's length. If a trial's state is lower, and the atom or group that gains the moment is loose, that gets the difference back as motion, having been pulled back by too high a state. Otherwise the difference is lost. Whatever comes clear of the slab is taken out of the cell, and its energy is corrected for the rest of its way by calculating it and the slab apart. The run ends 60 fs after the last atom had 1 eV or was on its way out, or at a limit of time or steps. It goes on for up to 510 fs after the hardest collision while a halogen, or a projectile heavier than He, is driven in and most of the energy is potential, since it may then rebound. If a bond has changed, an atom other than H is over 2 Å from its place, or the slab has gained or lost an atom, it's then relaxed with its back held, which is a sudden quench.", "surface": "The slab was cut from the bulk crystal, with 7 atomic layers. The lowest 2 are held at the bulk's places. The cell is narrower than the usual one, in which the electrons converged too slowly. That should matter little, since He of this energy hardly moves W. For this impact it was thickened by 1.6 Å of its crystal. The cell is W₆₄, over 80 Å², and 11.1 Å thick. Here only 8 atoms count as its back, and the rest are free. In r²SCAN its top layer relaxed into the c(2×2) zigzag, with its atoms 0.28 Å to either side of their ideal places.", "known_errors": "This is one trajectory, and no yield or mean. The first collision changes smoothly with the aim and the energy, but what leaves and what damage stays can change wholly with a shift of a few tenths of an Å, as a real surface's vibrations would bring. The surface is undamaged, where one under a plasma is soon disordered. The electrons stay in their ground state, so an ion's neutralisation energy and any heating of the electrons are left out. Along the part of its path that lies no more than 1 Å outside the slab, Lindhard and Scharff's formula puts the projectile's loss to them at 2.4 eV (16% of its energy), which is only a rough guide for so slow an atom. The usual cells' sizes and frictions were tested with the learned potential NEP89 and a ZBL repulsion, on 780 impacts of Ar at 25 to 75 eV on 13 surfaces, against cells of about 800 to 1,500 atoms, which for the amorphous ones were wider but no deeper. The projectile's fate was the same in 97%, and the energy that it kept differed by a mean 0.4% of the impact's. Where either cell lost an atom off its top, both lost as many in about 70%. The counts of broken bonds differed by 28% of their mean. In r²SCAN this method passed our check against measured scattering and trapping of noble gases on Pt and W, which doesn't test damage or sputtering. For Xe of 4 to 14 eV on Pt(111), the 89 of 96 trajectories that left at the measured angles lost a mean 47% of their energy, against 53% measured at 800 K (Rettner, Barker and Bethune, Phys. Rev. Lett. 67, 2183 (1991), read off a later replot). Their mean error was 11% of the loss, and 34% of its larger changes, of which 94% had the right sign. That met the mark that we had set beforehand. Of He atoms of 8, 15 and 25 eV on W(100), in a narrower cell of 64 atoms with the c(2×2) reconstruction, 0 of 32, 4 of 32, 9 of 32 weren't reflected, which a thin slab and a short run overstate, against 1%, 6%, 20% measured (van Gorkum and Kornelsen, Radiat. Eff. 52, 25 (1980)). That met the mark that we had set beforehand.", "depths": "Depths count down from the host's top, which is the highest atom of its own elements in the slab at rest, outside any loose molecule, and are negative above that. Bonds are judged by distance.", "first_atoms_near_the_line_of_flight_in_r²SCAN": [{"atom": "W", "depth_Å": 0.0, "off_the_line_by_Å": 1.45, "bonded_to": "9 W", "its_shortest_bond_Å": 2.49, "Bader_charge_e": -0.11}, {"atom": "W", "depth_Å": 1.5, "off_the_line_by_Å": 1.35, "bonded_to": "13 W", "its_shortest_bond_Å": 2.49, "Bader_charge_e": 0.07}, {"atom": "W", "depth_Å": 1.5, "off_the_line_by_Å": 1.82, "bonded_to": "13 W", "its_shortest_bond_Å": 2.49, "Bader_charge_e": 0.07}, {"atom": "W", "depth_Å": 3.1, "off_the_line_by_Å": 1.28, "bonded_to": "14 W", "its_shortest_bond_Å": 2.71, "Bader_charge_e": 0.02}], "outcome_in_r²SCAN": "The He hasn't left by the end, when it's 6.4 Å beneath the host's top, with 0.6 eV of kinetic energy. Once relaxed it lies 6.4 Å beneath the host's top, 1.83 Å from the nearest W. Nothing leaves within 259 fs. Once relaxed, the slab's remaining atoms are within 0.2 Å of their places, and no bond between them is broken or new.", "the_trajectory_in_r²SCAN": {"fs": 259, "steps": 202, "the_projectile's_greatest_depth_Å": 6.83, "its_closest_approaches_Å": {"W": 1.22}, "greatest_kinetic_energy_of_one_of_the_slab's_atoms_eV": {"W": {"in_the_trajectory": 1.07, "from_a_head-on_collision_of_two_free_atoms": 1.25}}, "where_the_energy_is_at_the_end_eV": {"the_motion_of_all_that_left": 0.0, "the_motion_of_all_that_stayed": 3.48, "potential_energy": 9.67, "taken_up_by_friction": 2.0, "lost_by_the_total's_error": -0.15}, "some_steps": {"columns": ["fs", "the projectile's depth, Å", "its kinetic energy, eV", "its nearest atom, Å", "the slab's kinetic energy, eV", "the potential energy, eV"], "rows": [[0.5, -3.17, 14.96, "W 3.49", 0.0, 0.04], [2.9, -2.52, 14.85, "W 2.91", 0.0, 0.14], [5.3, -1.87, 14.6, "W 2.37", 0.0, 0.4], [7.8, -1.22, 14.0, "W 1.89", 0.0, 1.0], [10.4, -0.58, 12.17, "W 1.57", 0.01, 2.85], [13.2, 0.06, 10.13, "W 1.56", 0.03, 4.87], [16.2, 0.67, 8.57, "W 1.55", 0.08, 6.38], [19.6, 1.25, 7.12, "W 1.47", 0.19, 7.73], [27.5, 2.31, 1.58, "W 1.22", 0.68, 12.84], [45.3, 3.99, 4.81, "W 1.68", 2.35, 7.95], [85.5, 5.94, 1.5, "W 1.45", 2.63, 10.97], [164.5, 6.83, 0.11, "W 1.80", 2.66, 11.61], [243.2, 6.51, 0.64, "W 1.65", 2.52, 10.19]]}}, "the_hardest_collision": {"about": "The step with the greatest force on the projectile, before anything had left. Its potential energy counts from the slab at rest and the projectile far away, and is a single point in each method on r²SCAN's structures. ", "fs": 27.5, "depth_Å": 2.31, "nearest_atom": "W", "distance_Å": 1.22, "r²SCAN_force_eV_per_Å": 30.0, "the_projectile's_kinetic_energy_eV": 1.58, "potential_energy_eV": {"r²SCAN": 12.84, "r²SCAN+rVV10": 12.78, "PBEsol": 12.33, "RPBE": 13.32}, "the_methods'_spread": "0.99 eV, which is 7% of the impact's energy"}, "afterwards": {"about": "The slab was relaxed in r²SCAN to forces of 0.05 eV/Å, which can leave a few tenths of an eV of strain. The lasting energy is that of this slab over the untouched slab's and the free projectile's. The other methods' are single points on r²SCAN's structures. One k-point couples the damage to its periodic images, so each method's value includes +0.08 eV, by which a shifted 2×2 mesh changes r²SCAN's on the same structures.", "lasting_energy_eV (negative is downhill)": {"r²SCAN": 6.23, "r²SCAN+rVV10": 6.19, "PBEsol": 5.86, "RPBE": 6.52}, "methods_on_its_sign": "they agree", "the_projectile's_place": "-0.47 0.99 -6.37"}, "starting_structure": {"about": "36 atoms at and beneath the first contact, relaxed in r²SCAN. All places are in Cartesian Å, with x and y from the aim, and z from the host's top. The line of flight crosses x = y = 0 at z = 2.00.", "cell": [[0.0, 8.942, 0.0], [-8.942, -4.471, 0.0], [0.0, 0.0, 25.1]], "atoms": ["W -1.05 -0.99 0.00", "W 1.16 1.80 0.00", "W 1.16 -2.67 0.00", "W 3.42 -0.99 0.00", "W -1.05 3.48 0.00", "W -3.31 1.80 0.00", "W -3.31 -2.67 0.00", "W 3.42 3.48 0.00", "W 1.17 -0.68 -1.50", "W -1.06 1.48 -1.50", "W -1.06 -2.99 -1.50", "W -3.30 -0.67 -1.50", "W 3.41 1.48 -1.50", "W 1.17 3.80 -1.50", "W 3.41 -2.99 -1.50", "W -3.30 3.80 -1.50", "W -1.06 -0.73 -3.10", "W 1.17 1.54 -3.10", "W 1.17 -2.93 -3.10", "W 3.41 -0.73 -3.10", "W -3.30 1.54 -3.10", "W -1.06 3.74 -3.10", "W -3.30 -2.93 -3.10", "W 3.41 3.75 -3.10", "W 1.18 -0.71 -4.66", "W -1.06 1.52 -4.66", "W -1.06 -2.95 -4.66", "W -3.29 -0.71 -4.66", "W 3.42 1.53 -4.66", "W 1.18 3.76 -4.66", "W 3.42 -2.94 -4.66", "W -3.29 3.76 -4.66", "W -1.05 -0.71 -6.27", "W 1.18 1.53 -6.27", "W 1.18 -2.94 -6.27", "W 3.42 -0.71 -6.27"]}, "run_times": ["r²SCAN relaxation in VASP, 3 runs (64 atoms): 2,251 to 3,655 s each on 32 vCPUs (AMD EPYC).", "single points of a free atom or molecule in VASP, in several spin states (r²SCAN) (1 atoms): 33 s on 16 vCPUs (AMD EPYC).", "a leg of a r²SCAN trajectory in VASP, 2 runs (65 atoms): 5,180 to 12,124 s each on 32 vCPUs (AMD EPYC).", "r²SCAN relaxation in VASP, after an impact (65 atoms): 1,310 s on 32 vCPUs (AMD EPYC).", "single points in VASP (r²SCAN, r²SCAN+rVV10, PBEsol, RPBE), 3 runs (64 to 65 atoms): 782 to 1,367 s each on 32 vCPUs (AMD EPYC, Intel Xeon).", "single points of a free atom or molecule in VASP, in several spin states (r²SCAN, r²SCAN+rVV10, PBEsol, RPBE) (1 atoms): 79 s on 16 vCPUs (AMD EPYC).", "single point in VASP (r²SCAN), 2 runs (64 to 65 atoms): 1,323 to 1,705 s each on 32 vCPUs (AMD EPYC, Intel Xeon).", "r²SCAN single point in VASP, with Bader's charges by critic2 (64 atoms): 726 s on 32 vCPUs (Intel Xeon).", "PBEsol relaxation in VASP (64 atoms): 2,842 s on 32 vCPUs (AMD EPYC).", "single points of a free atom or molecule in VASP, in several spin states (PBEsol) (1 atoms): 15 s on 16 vCPUs (AMD EPYC).", "a leg of a PBEsol trajectory in VASP, 2 runs (65 atoms): 1,866 to 12,046 s each on 32 vCPUs (AMD EPYC, Intel Xeon).", "PBEsol relaxation in VASP, after an impact (65 atoms): 812 s on 32 vCPUs (AMD EPYC).", "RPBE relaxation in VASP (64 atoms): 1,790 s on 32 vCPUs (AMD EPYC).", "single points of a free atom or molecule in VASP, in several spin states (RPBE) (1 atoms): 16 s on 16 vCPUs (AMD EPYC).", "a leg of a RPBE trajectory in VASP, 2 runs (65 atoms): 3,853 to 6,615 s each on 32 vCPUs (Intel Xeon).", "RPBE relaxation in VASP, after an impact, 2 runs (65 atoms): 1,460 to 2,101 s each on 32 vCPUs (AMD EPYC, Intel Xeon)."]}